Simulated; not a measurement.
{"formula": "SmIrSb", "space_group": "Pnma", "property": "surface energy and work function", "of": {"face": "(1 0 0)", "termination": "Sm, with Sb at 1.19 Å beneath it as cut"}, "method": {"name": "r²SCAN on a slab", "program": "our DFT code", "known_error": "In our r²SCAN tests, work functions were 0.2 eV too low on average and up to 0.7 (37 faces of 16 crystals), and five elements' mean surface energies within 21% of measurement; compounds' are untested."}, "notes": ["The surface stress is rough: in our test on one face of a metal, it went from 0.8 to 1.9 N/m with the mesh and the thickness.", "The cut breaks 16.7 Sm–Ir (3.31 to 3.51 Å), 16.7 Sm–Sb (3.18 to 3.32 Å), 11.1 Sm–Sm (3.77 to 3.81 Å) and 5.6 Ir–Sb (2.79 Å) bonds per nm², for the two new faces together.", "The slab is bare and stoichiometric. A learned potential (PET-OMat) chose its cut and starting positions, from which r²SCAN relaxed it. A reconstruction may have been missed, and no other thickness was tried.", "The values leave out spin–orbit coupling.", "The remaining notes are on the crystal's structure and ground state.", "Sm is calculated as trivalent, with its 4f electrons held in the core, so their moment and levels are left out. Its PAW file is pslibrary's, regenerated with an added f projector that was set by agreement with VASP.", "The ground state's values with spin–orbit coupling are our DFT code's without it, plus the changes that VASP finds in r²SCAN, since our DFT code can't add it with our PAW files that hold 4f electrons in the core."], "structure": {"cell": {"a": 7.311, "b": 4.547, "c": 7.912}, "sites": [["Sm", "4c", 0.0139, 0.25, 0.193], ["Ir", "4c", 0.2958, 0.25, 0.9112], ["Sb", "4c", 0.1773, 0.25, 0.588]], "relaxed_in": "r²SCAN", "starting_structure": "a calculated one from the Materials Project", "slab": {"atoms": 24, "thickness_A": 14.6, "surface_cell": {"a": 4.55, "b": 7.91, "gamma": 90.0}}}, "values": {"surface_energy_J_per_m2": 1.16, "work_function_eV": 2.44, "tensile_surface_stress_averaged_over_directions_N_per_m": 1.2, "outer_atoms_move_out_from_slab_middle_A": {"Sm": -0.34}}, "ground_state": {"method": "r²SCAN", "program": "our DFT code", "energy_above_hull_meV_per_atom": 0, "magnetic_order_without_4f_moments": "none"}, "run_times": {"this_property": ["The learned potential PET-OMat, first guess at the structure, which DFT may not use (12 atoms): 8 s on 4 vCPUs (Intel Xeon).", "The learned potential PET-OMat, screening and relaxations of candidate slabs, 3 runs (at most 112 atoms): from 34 s (1 face) to 4.2 min (13 faces) on 16 vCPUs, summing to 5.5 min.", "Our DFT code, r²SCAN relaxation in a fixed cell, 4 runs (24 atoms, cell with vacuum): from 35 s to 44 s (both of those: 40 k-points, 6 steps) on 16 vCPUs, summing to 2.7 min.", "Our DFT code, r²SCAN single point, 7 runs: from 19 s (12 atoms, 756 k-points) to 41 s (24 atoms, 96 k-points, cell with vacuum) on 16 vCPUs, summing to 3.5 min.", "Together these used 3.1 vCPU-hours.", "These runs were for 4 cuts of its faces together."]}}